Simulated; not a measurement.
{"series": "Binding of Cl⁻, to give M(II) with 4 × chloride, at a net charge of −2", "what_changes": "the element M", "about": "These values are gathered from the members' own records, and the series may have further members that aren't given here. A pair of members is compared in the methods that have both. The methods disagree on it if two put it in opposite orders, each by more than any stated margin, and it's otherwise too close to tell if one is within that margin. Signs are counted likewise. A percentage is null where the mean size is within the margin. Agreement between methods doesn't show that they're right.", "quantities": [{"quantity": "log₁₀ K of binding, with 12 outer waters", "methods_and_checks": ["Single points in def2-TZVPD and SMD water, with any CCSD(T) in a local approximation (DLPNO) and near its basis limit, on B3LYP-D4's structures and vibrations of the lowest forms that a learned potential proposed, at 25 °C. Any CCSD(T) has ωB97M-V's outer waters. All methods share their arrangements, which scatter by about 6 kJ/mol a solute, so small differences between members may be chance. Against 553 binding constants that were measured, or follow from measured constants, ωB97M-V's values with 12 outer waters were 2.5 powers of ten off on average (50% of their mean size), with a mean error of +1.8. The other methods' average misses were: PBE0-D3(BJ) 3.3, r²SCAN-D4 2.9, CCSD(T) 2.5 (on 131). Between like-charged cases that differ only in the ion or the ligand, the 2741 changes were off by 67% of their measured mean size, and 92% of the 1754 of a power of ten or more had the right sign. Within one oxidation state, the 2708 changes were off by 67% of their measured mean size, and 92% of the 1736 of a power of ten or more had the right sign. The check of ωB97M-V, whose marks were 2 powers of ten, 50% and 85%, was missed."], "members": [{"member": "Mn", "note": "[MnCl₃(H₂O)₂]⁻ + Cl⁻ ⇌ [MnCl₄]²⁻ + 2 H₂O.", "ωB97M-V": -4.1, "PBE0-D3(BJ)": -2.6, "r²SCAN-D4": -4.6}, {"member": "Fe", "note": "[FeCl₃(H₂O)₃]⁻ + Cl⁻ ⇌ [FeCl₄]²⁻ + 3 H₂O.", "ωB97M-V": -6.5, "PBE0-D3(BJ)": -2.8, "r²SCAN-D4": -5.3}, {"member": "Co", "note": "[CoCl₃(H₂O)₃]⁻ + Cl⁻ ⇌ [CoCl₄]²⁻ + 3 H₂O.", "ωB97M-V": -4.1, "PBE0-D3(BJ)": 0.0, "r²SCAN-D4": -3.0}, {"member": "Ni", "note": "[NiCl₃(H₂O)₃]⁻ + Cl⁻ ⇌ [NiCl₄(H₂O)₂]²⁻ + H₂O. Its record lists a doubt.", "ωB97M-V": -2.3, "PBE0-D3(BJ)": -3.1, "r²SCAN-D4": -3.2}, {"member": "Zn", "note": "[ZnCl₃(H₂O)]⁻ + Cl⁻ ⇌ [ZnCl₄]²⁻ + H₂O.", "ωB97M-V": -1.6, "PBE0-D3(BJ)": -1.6, "r²SCAN-D4": -2.3, "CCSD(T)": -1.3}, {"member": "Pd", "note": "[PdCl₃(H₂O)]⁻ + Cl⁻ ⇌ [PdCl₄]²⁻ + H₂O.", "ωB97M-V": -3.4, "PBE0-D3(BJ)": -2.3, "r²SCAN-D4": -2.9, "CCSD(T)": -2.9}, {"member": "Cd", "note": "[CdCl₃(H₂O)₃]⁻ + Cl⁻ ⇌ [CdCl₄]²⁻ + 3 H₂O.", "ωB97M-V": -1.9, "PBE0-D3(BJ)": 0.9, "r²SCAN-D4": -3.3, "CCSD(T)": 0.6}, {"member": "Sn", "note": "[SnCl₃]⁻ + Cl⁻ ⇌ [SnCl₄]²⁻. Its record lists a doubt.", "ωB97M-V": -2.4, "PBE0-D3(BJ)": -2.7, "r²SCAN-D4": -3.1, "CCSD(T)": -2.5}, {"member": "Pt", "note": "[PtCl₃(H₂O)]⁻ + Cl⁻ ⇌ [PtCl₄]²⁻ + H₂O.", "ωB97M-V": -0.5, "PBE0-D3(BJ)": -0.1, "r²SCAN-D4": -1.5, "CCSD(T)": 0.2}, {"member": "Pb", "note": "[PbCl₃(H₂O)]⁻ + Cl⁻ ⇌ [PbCl₄]²⁻ + H₂O. Its record lists a doubt.", "ωB97M-V": -0.1, "PBE0-D3(BJ)": -1.1, "r²SCAN-D4": -1.1}], "agreement": {"margin": 0.5, "all methods": {"on_each_member's_sign": {"agree": 6, "disagree": 1, "too_close_to_tell": 3}, "on_each_pair's_order": {"agree": 19, "disagree": 9, "too_close_to_tell": 17}}, "PBE0-D3(BJ) against ωB97M-V": {"on_each_member's_sign": {"agree": 6, "disagree": 1, "too_close_to_tell": 3}, "on_each_pair's_order": {"agree": 21, "disagree": 8, "too_close_to_tell": 16}, "mean_difference": 1.15, "mean_absolute_difference_as_percent_of_the_mean_size": 58.4, "mean_absolute_difference_in_changes_between_members_as_percent_of_their_mean_size": 98.2}, "r²SCAN-D4 against ωB97M-V": {"on_each_member's_sign": {"agree": 8, "disagree": 0, "too_close_to_tell": 2}, "on_each_pair's_order": {"agree": 32, "disagree": 0, "too_close_to_tell": 13}, "mean_difference": -0.34, "mean_absolute_difference_as_percent_of_the_mean_size": 33.5, "mean_absolute_difference_in_changes_between_members_as_percent_of_their_mean_size": 46.8}, "CCSD(T) against ωB97M-V": {"on_each_member's_sign": {"agree": 3, "disagree": 1, "too_close_to_tell": 1}, "on_each_pair's_order": {"agree": 6, "disagree": 0, "too_close_to_tell": 4}, "mean_difference": 0.78, "mean_absolute_difference_as_percent_of_the_mean_size": 41.8, "mean_absolute_difference_in_changes_between_members_as_percent_of_their_mean_size": 84.8}}}, {"quantity": "log₁₀ K of binding, with no outer waters", "methods_and_checks": ["Single points in def2-TZVPD and SMD water, with any CCSD(T) in a local approximation (DLPNO) and near its basis limit, on B3LYP-D4's structures and vibrations of the lowest forms that a learned potential proposed, at 25 °C. Each species' form was chosen by ωB97M-V, allowing for outer waters, and so needn't be its lowest without them, or in another method. Against 553 binding constants that were measured, or follow from measured constants, ωB97M-V's values with no outer waters were 9.3 powers of ten off on average (185% of their mean size), with a mean error of +9.3. The other methods' average misses were: PBE0-D3(BJ) 10.0, r²SCAN-D4 10.1, LC-ωPBE-D3(BJ) 10.4, CCSD(T) 9.1 (on 188). Between like-charged cases that differ only in the ion or the ligand, the 2741 changes were off by 121% of their measured mean size, and 93% of the 1754 of a power of ten or more had the right sign. Within one oxidation state, the 2708 changes were off by 120% of their measured mean size, and 93% of the 1736 of a power of ten or more had the right sign. The check of ωB97M-V, whose marks were 2 powers of ten, 50% and 85%, was missed."], "members": [{"member": "Mn", "note": "[MnCl₃(H₂O)₂]⁻ + Cl⁻ ⇌ [MnCl₄]²⁻ + 2 H₂O.", "ωB97M-V": 5.8, "PBE0-D3(BJ)": 6.7, "r²SCAN-D4": 6.3, "LC-ωPBE-D3(BJ)": 7.2}, {"member": "Fe", "note": "[FeCl₃(H₂O)₂]⁻ + Cl⁻ ⇌ [FeCl₄]²⁻ + 2 H₂O.", "ωB97M-V": 5.2, "PBE0-D3(BJ)": 6.5, "r²SCAN-D4": 5.9, "LC-ωPBE-D3(BJ)": 6.9}, {"member": "Co", "note": "[CoCl₃(H₂O)₃]⁻ + Cl⁻ ⇌ [CoCl₄]²⁻ + 3 H₂O.", "ωB97M-V": 9.3, "PBE0-D3(BJ)": 11.6, "r²SCAN-D4": 10.6, "LC-ωPBE-D3(BJ)": 12.5}, {"member": "Ni", "note": "[NiCl₃(H₂O)₃]⁻ + Cl⁻ ⇌ [NiCl₄(H₂O)₂]²⁻ + H₂O. Its record lists a doubt.", "ωB97M-V": -0.9, "PBE0-D3(BJ)": -0.6, "r²SCAN-D4": -0.7, "LC-ωPBE-D3(BJ)": -0.8}, {"member": "Zn", "note": "[ZnCl₃(H₂O)]⁻ + Cl⁻ ⇌ [ZnCl₄]²⁻ + H₂O.", "ωB97M-V": 5.1, "PBE0-D3(BJ)": 5.4, "r²SCAN-D4": 5.2, "LC-ωPBE-D3(BJ)": 5.4, "CCSD(T)": 5.4}, {"member": "Pd", "note": "[PdCl₃(H₂O)]⁻ + Cl⁻ ⇌ [PdCl₄]²⁻ + H₂O.", "ωB97M-V": 4.8, "PBE0-D3(BJ)": 5.4, "r²SCAN-D4": 5.3, "LC-ωPBE-D3(BJ)": 4.9, "CCSD(T)": 5.4}, {"member": "Cd", "note": "[CdCl₃(H₂O)₃]⁻ + Cl⁻ ⇌ [CdCl₄]²⁻ + 3 H₂O.", "ωB97M-V": 9.9, "PBE0-D3(BJ)": 11.6, "r²SCAN-D4": 9.5, "LC-ωPBE-D3(BJ)": 12.0, "CCSD(T)": 12.4}, {"member": "Sn", "note": "[SnCl₃]⁻ + Cl⁻ ⇌ [SnCl₄]²⁻. Its record lists a doubt.", "ωB97M-V": -2.1, "PBE0-D3(BJ)": -1.9, "r²SCAN-D4": -1.8, "LC-ωPBE-D3(BJ)": -2.9, "CCSD(T)": -2.2}, {"member": "Pt", "note": "[PtCl₃(H₂O)]⁻ + Cl⁻ ⇌ [PtCl₄]²⁻ + H₂O.", "ωB97M-V": 6.5, "PBE0-D3(BJ)": 7.1, "r²SCAN-D4": 7.0, "LC-ωPBE-D3(BJ)": 6.6, "CCSD(T)": 7.2}, {"member": "Pb", "note": "[PbCl₃]⁻ + Cl⁻ + H₂O ⇌ [PbCl₄(H₂O)]²⁻. Its record lists a doubt.", "ωB97M-V": -4.5, "PBE0-D3(BJ)": -5.0, "r²SCAN-D4": -3.8, "LC-ωPBE-D3(BJ)": -5.7, "CCSD(T)": -5.0}], "agreement": {"margin": 0.5, "all methods": {"on_each_member's_sign": {"agree": 10, "disagree": 0}, "on_each_pair's_order": {"agree": 38, "disagree": 2, "too_close_to_tell": 5}}, "PBE0-D3(BJ) against ωB97M-V": {"on_each_member's_sign": {"agree": 10, "disagree": 0}, "on_each_pair's_order": {"agree": 39, "disagree": 0, "too_close_to_tell": 6}, "mean_difference": 0.77, "mean_absolute_difference_as_percent_of_the_mean_size": 16.1, "mean_absolute_difference_in_changes_between_members_as_percent_of_their_mean_size": 17.0}, "r²SCAN-D4 against ωB97M-V": {"on_each_member's_sign": {"agree": 10, "disagree": 0}, "on_each_pair's_order": {"agree": 40, "disagree": 1, "too_close_to_tell": 4}, "mean_difference": 0.44, "mean_absolute_difference_as_percent_of_the_mean_size": 9.6, "mean_absolute_difference_in_changes_between_members_as_percent_of_their_mean_size": 9.1}, "LC-ωPBE-D3(BJ) against ωB97M-V": {"on_each_member's_sign": {"agree": 10, "disagree": 0}, "on_each_pair's_order": {"agree": 38, "disagree": 1, "too_close_to_tell": 6}, "mean_difference": 0.7, "mean_absolute_difference_as_percent_of_the_mean_size": 20.3, "mean_absolute_difference_in_changes_between_members_as_percent_of_their_mean_size": 28.9}, "CCSD(T) against ωB97M-V": {"on_each_member's_sign": {"agree": 6, "disagree": 0}, "on_each_pair's_order": {"agree": 14, "disagree": 0, "too_close_to_tell": 1}, "mean_difference": 0.583, "mean_absolute_difference_as_percent_of_the_mean_size": 14.3, "mean_absolute_difference_in_changes_between_members_as_percent_of_their_mean_size": 18.0}}}, {"quantity": "the product's shortest bond from the centre to that ligand, in Å", "methods_and_checks": ["B3LYP-D4 in C-PCM water, with no outer waters. Each species' form was chosen by ωB97M-V, allowing for outer waters, and so needn't be its lowest without them, or in another method."], "members": [{"member": "Mn", "note": "In [MnCl₄]²⁻.", "B3LYP-D4": 2.403}, {"member": "Fe", "note": "In [FeCl₄]²⁻.", "B3LYP-D4": 2.357}, {"member": "Co", "note": "In [CoCl₄]²⁻.", "B3LYP-D4": 2.323}, {"member": "Ni", "note": "In [NiCl₄(H₂O)₂]²⁻.", "B3LYP-D4": 2.407}, {"member": "Zn", "note": "In [ZnCl₄]²⁻.", "B3LYP-D4": 2.327}, {"member": "Pd", "note": "In [PdCl₄]²⁻.", "B3LYP-D4": 2.362}, {"member": "Cd", "note": "In [CdCl₄]²⁻.", "B3LYP-D4": 2.521}, {"member": "Sn", "note": "In [SnCl₄]²⁻.", "B3LYP-D4": 2.58}, {"member": "Pt", "note": "In [PtCl₄]²⁻.", "B3LYP-D4": 2.361}, {"member": "Pb", "note": "In [PbCl₄(H₂O)]²⁻.", "B3LYP-D4": 2.791}]}]}